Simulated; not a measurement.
{"formula": "Sn3As2S6", "space_group": "P-3", "property": "effective masses", "method": {"name": "r²SCAN+rVV10 without spin–orbit coupling or phonons, as the bare bands' conductivity masses, averaged over each edge's carriers at 300 K", "program": "The DFT code and BoltzTraP2 26.3.1", "known_error": "In our tests against HSE06 with spin–orbit coupling, r²SCAN's mean masses were 8% off for the electrons of 12 semiconductors and 13% off for the holes of nine, which were mostly too light."}, "notes": ["A carrier's mass is the harmonic mean over directions.", "The distance to the next band is the least at one k-point, among the states within 0.1 eV of the edge.", "Spin–orbit coupling on its heavy atoms can change the masses markedly.", "Coordinates of k are in the reciprocal axes of the conventional cell."], "caution": "The crystal's structure or ground state is in some doubt; see the notes after the results.", "values": {"electron_mass_mₑ": 0.53, "electron_masses_by_direction_mₑ": {"in the ab plane": 0.55, "along c": 0.5}, "electron_density_of_states_mass_mₑ": 3.1, "effective_density_of_conduction_states_at_300_K_per_cm3": 1.4e+20, "conduction_bottom_at": "near k = (0.25, 0.33, 0)", "distance_to_the_next_conduction_band_eV": 0.0, "hole_mass_mₑ": 0.26, "hole_masses_by_direction_mₑ": {"in the ab plane": 0.24, "along c": 0.3}, "hole_density_of_states_mass_mₑ": 0.25, "effective_density_of_valence_states_at_300_K_per_cm3": 3.2e+18, "valence_top_at": "Γ", "distance_to_the_next_valence_band_eV": 1.19}, "structure": {"cell": {"a": 6.926, "c": 6.605}, "sites": [["Sn", "1a", 0, 0, 0], ["Sn", "2d", "1/3", "2/3", 0.4071], ["As", "2d", "1/3", "2/3", 0.9042], ["S", "6g", 0.0921, 0.3578, 0.7272]], "relaxed_in": "r²SCAN+rVV10", "starting_structure": "a calculated one from the Alexandria database"}, "ground_state": {"method": "r²SCAN+rVV10", "program": "dft", "energy_above_hull_meV_per_atom": 156, "magnetic_order": "none"}, "notes_on_the_results": {"notes": ["The remaining notes are on the crystal's structure and ground state.", "In r²SCAN+rVV10, a gap as narrow as this crystal's is often half the real one, or less."]}, "run_times": {"this_property": ["r²SCAN+rVV10 single point with band energies, 6 runs (11 atoms, 96 k-points): from 8 s (bands at 36 k-points) to 19 s (bands at 320 k-points) on 16 vCPUs (AMD EPYC), summing to 86 s.", "r²SCAN+rVV10 single point with band energies (11 atoms, 96 k-points, bands at 1 k-point): 8 s on 4 vCPUs (AMD EPYC).", "BoltzTraP2, band interpolation and Boltzmann transport (11 atoms, 5 bands, 767 irreducible k-points): 27 s on 4 vCPUs (AMD EPYC).", "Together these used 25 vCPU-minutes."]}}